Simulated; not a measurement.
{"formula": "K2CrNpTe4", "space_group": "P2/m", "property": "electric field gradients and quadrupole couplings", "method": {"name": "r²SCAN+rVV10", "program": "dft", "known_error": "In our tests on 74 crystals, none a known magnet or with a U, 83 quadrupole couplings lay typically 10% from the measured ones, but small ones can be far off, and in four salts with nearly degenerate d orbitals Fe's Mössbauer splittings were mostly 1.6 to 3 times too large."}, "notes": ["The gradients are for atoms at rest. Vzz is the tensor's principal value of largest size. A coupling is the size of eQVzz/h, for the isotope's tabulated quadrupole moment Q (Stone, IAEA, INDC(NDS)-0833, 2021). A site's number counts its element's sites in the structure's order.", "Spin–orbit coupling is left out, which can move the gradients at and beside Np and Te. In our tests it moved some heavy elements' by next to nothing, and Bi's in Bi₂Se₃ by over half.", "The gradients are those of the magnetic state, whose order, uneven filling of the orbitals or slight distortion can give a site a gradient or an asymmetry that the structure's symmetry forbids. Where it makes a site's atoms differ, the largest is given. An NQR line leaves out the hyperfine field of that order, which would split it.", "The remaining notes are on the crystal's structure and ground state.", "A partly filled 5f shell has several states in r²SCAN, and a calculation can end in one that is up to 0.1 eV per atom above the lowest, with another gap and another ranking of the magnetic orders. In our tests, r²SCAN's volumes for metals with moments on uranium, plutonium or americium ran from 6% too small to 15% too large.", "The ground state's moments on neptunium are the spins alone, without the orbital moments that spin–orbit coupling brings. The real moments on neptunium, and their order, may be quite different, and in many such metals they vanish.", "DFT can miss strong correlation in the 5f bands of neptunium, so the real states at the Fermi level may be quite different.", "r²SCAN+rVV10 can give a metal moments that are too large, or that the real one lacks, and can choose the wrong order."], "caution": "Some of these results are doubtful; see the notes after them.", "structure": {"cell": {"a": 7.551, "b": 4.351, "c": 8.472, "beta": 107.5}, "sites": [["K", "1a", 0, 0, 0], ["K", "1e", 0.5, 0.5, 0], ["Cr", "1f", 0, 0.5, 0.5], ["Np", "1g", 0.5, 0, 0.5], ["Te", "2m", 0.2066, 0, 0.6938], ["Te", "2n", 0.2403, 0.5, 0.2926]], "relaxed_in": "r²SCAN+rVV10", "starting_structure": "a calculated one from the Alexandria database"}, "values": {"sites": {"K1": {"Vzz_1e21_V_per_m2": -1.54, "asymmetry": 0.39, "Vzz_axis": "at 47° to its shortest bond (to Te)", "isotope": "39K", "quadrupole_coupling_size_MHz": 2.24, "highest_NQR_line_MHz": 1.15}, "K2": {"Vzz_1e21_V_per_m2": -1.01, "asymmetry": 0.21, "Vzz_axis": "at 45° to its shortest bond (to Te)", "isotope": "39K", "quadrupole_coupling_size_MHz": 1.47, "highest_NQR_line_MHz": 0.739}, "Cr": {"Vzz_1e21_V_per_m2": 0.43, "asymmetry": 0.15, "isotope": "53Cr", "quadrupole_coupling_size_MHz": 1.56, "highest_NQR_line_MHz": 0.781}, "Np": {"Vzz_1e21_V_per_m2": null}, "Te1": {"Vzz_1e21_V_per_m2": -25.5, "asymmetry": 0.21}, "Te2": {"Vzz_1e21_V_per_m2": 21.7, "asymmetry": 0.07}}}, "ground_state": {"method": "r²SCAN+rVV10", "program": "dft", "energy_above_hull_meV_per_atom": 69, "magnetic_order": "ferromagnetic", "kind_of_order_is_decided_in_this_method": false}, "notes_on_the_results": {"notes": ["In 10²¹ V/m², Vzz comes out as +7.49 (asymmetry 0.88) at Np. That isn't given as a value, since the f shell may be partly filled, and this calculation can't be relied on for which of its orbitals are filled.", "At Cr, Te1 and Te2, a coarser mesh of k-points may change the gradient by up to a quarter, or by 0.04 × 10²¹ V/m² where it is small.", "Where the asymmetry is near 1, Vzz's sign and axis say little.", "The remaining notes are on the crystal's structure and ground state.", "The magnetic order is undecided, since the lowest states are too close to rank with confidence.", "Spin–orbit coupling takes the ground state's density of states at the Fermi level from 0.20 to 0.26 per eV per atom. The coupling's change in the states at the Fermi level is only rough, above all near a band's edge, since its tetrahedra aren't corrected for the bands' curvature."]}, "run_times": {"this_property": ["r²SCAN+rVV10 single point with electric field gradients, with its SCF unconverged (8 atoms, 1,440 k-points, spin-polarised): 14 min on 16 vCPUs (Intel Xeon).", "r²SCAN+rVV10 single point with electric field gradients, 2 runs (8 atoms, spin-polarised): 10 min (1,440 k-points) and 16 min (704 k-points) on 16 vCPUs (Intel Xeon).", "Together these used 11 vCPU-hours."]}}